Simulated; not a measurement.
{"formula": "Sr2ZnFeO6", "space_group": "Fm-3m", "property": "plasma frequency and Fermi velocity", "method": {"name": "r²SCAN+U (U = 2.5 eV on Fe)", "program": "The DFT code and BoltzTraP2 26.3.1", "known_error": "In our tests on 28 metals, its plasma frequencies missed the measured ones by 13% in the median and were mostly too high, most of all in the magnets Fe and FeSn, at 1.7 and 2.6 times the measured."}, "notes": ["BoltzTraP2 interpolated the bands from 165 irreducible k-points. The sums over the Fermi surface are at 300 K, without spin–orbit coupling. The plasma frequency is Drude's, unscreened. All electrons are taken to have one mean free path λ, which isn't calculated. Correlations that make electrons heavier are left out.", "These figures depend on the U, and this method can leave a real Mott insulator metallic.", "These are the figures of the magnetic order that is given, and can change much with that order.", "The remaining notes are on the crystal's structure and ground state.", "r²SCAN+U can choose the wrong magnetic order, or give one to a crystal that really has none."], "caution": "The crystal's structure or ground state is in some doubt; see the notes after the results.", "structure": {"cell": {"a": 7.744}, "sites": [["Sr", "8c", 0.25, 0.25, 0.25], ["Zn", "4a", 0, 0, 0], ["Fe", "4b", 0.5, 0.5, 0.5], ["O", "24e", 0.2609, 0, 0]], "relaxed_in": "r²SCAN+U (U = 2.5 eV on Fe)", "starting_structure": "a calculated one from the Open Quantum Materials Database"}, "values": {"plasma_frequency_eV": 2.13, "rms_fermi_velocity_1e5_m_per_s": 2.1, "resistivity_times_mean_free_path_1e-16_ohm_m2": 24.2, "spin_polarisation_of_current_percent": -99}, "ground_state": {"method": "r²SCAN+U", "program": "dft", "energy_above_hull_meV_per_atom": 79, "magnetic_order": "ferromagnetic"}, "notes_on_the_results": {"notes": ["The mean plasma frequency is 0.14 eV for the majority spin and 2.12 eV for the minority spin, which add in squares. In these sums the two spins have 0.00 and 0.45 states per eV and atom. With one relaxation time, the current's spin polarisation is 99%, in favour of the minority spin.", "The remaining notes are on the crystal's structure and ground state.", "The Fe ions lie on a symmetry axis and, by a rough count from the net moment, may have their d level partly filled. Uniform strains that split it led to no clearly lower state, but no run started from a Jahn–Teller distortion that alternates from ion to ion. So r²SCAN+U could have missed a gap that needs such a distortion, or an order of the orbitals or charges.", "The crystal comes out as a metal with its U, which suits insulators: a U favours moments, and an order of charges or orbitals that would open a gap can be missed."]}, "run_times": {"this_property": ["r²SCAN+U single point with band energies, 5 runs (10 atoms, 1,024 k-points, spin-polarised): from 8 s (bands at 35 k-points) to 21 s (bands at 320 k-points) on 16 vCPUs (AMD EPYC), summing to 71 s.", "BoltzTraP2, band interpolation and Boltzmann transport, 3 runs (10 atoms, 10 bands): from 4 s (72 irreducible k-points) to 5 s (165 irreducible k-points) on 4 vCPUs (AMD EPYC), summing to 14 s.", "Together these used 20 vCPU-minutes."]}}